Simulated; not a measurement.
{"formula": "Hf2IrGe2", "space_group": "C2/m", "property": "optical response and colour of a metal", "method": {"name": "r²SCAN", "program": "dft", "known_error": "In our tests on 21 metals, its reflectance near 633 nm missed the measured one by 4 percentage points in the median, but by 19 to 28 in copper, TiN and AuAl₂, and in an earlier test by 38 in VN."}, "notes": ["The spectrum is that of independent particles, without local fields or spin–orbit coupling. The free electrons' damping isn't calculated, but taken as 0.1 eV. The transitions between bands are smeared by 0.1 eV, and their lifetimes, which would smooth peaks and dips, are left out.", "A reflectance is a flat surface's at normal incidence, and the colour is that of its mirror reflection in daylight. They and ε are means over polarisations. The film is free-standing and has that mean ε, and the sunlight is AM1.5G. The sphere is far smaller than the wavelength, and a value for a range is a mean over photon energy.", "The lowest plasmon is taken as the first energy at which ε₁ rises through zero with an ε₂ under 2, or under 5 if that zero is sharp. The strongest peak of energy loss can lie far higher. Over 8 eV ε₁ often grazes zero, so the plasmon can be many eV wide, and another zero could have counted. Its energy hasn't been tested against measurement."], "values": {"unscreened_plasma_energy_of_free_electrons_eV": 3.32, "least_unscreened_plasma_energy_over_polarisations_eV": 2.43, "polarisation_of_plasmon_and_onset": "in the direction in which the crystal conducts best", "lowest_plasmon_eV": 19.52, "interband_onset_eV": null, "reflectance_percent": {"450 nm": 50, "550 nm": 50, "633 nm": 50, "650 nm": 50}, "permittivity_at_633_nm": {"ε1": 7.7, "ε2": 20}, "interband_ε2": {"0.5 eV": 40, "0.75 eV": 28, "1 eV": 26, "1.25 eV": 23, "1.5 eV": 22, "2 eV": 20, "3 eV": 17, "5 eV": 11}, "colour_CIELAB": {"L*": 76, "a*": -1, "b*": 1, "C*": 1}, "sunlight_absorbed_by_an_opaque_piece_percent": 48, "daylight_through_a_10_nm_film_percent": 22, "width_of_hyperbolic_range_eV": 0.0, "absorption_of_a_small_sphere_in_water_um2_per_um3": {"400 to 700 nm": 11, "700 to 1350 nm": 4.8}, "mean_interband_ε2_from_800_to_2500_nm": 26}, "structure": {"cell": {"a": 9.929, "b": 4.029, "c": 9.877, "beta": 116.72}, "sites": [["Hf", "4i", 0.0065, 0, 0.1778], ["Hf", "4i", 0.1828, 0, 0.6143], ["Ir", "4i", 0.2837, 0, 0.1742], ["Ge", "4i", 0.3567, 0, 0.9544], ["Ge", "4i", 0.4564, 0, 0.6125]], "relaxed_in": "r²SCAN", "starting_structure": "a calculated one from the Alexandria database"}, "ground_state": {"method": "r²SCAN", "program": "dft", "energy_above_hull_meV_per_atom": 42, "magnetic_order": "none"}, "notes_on_the_results": {"notes": ["The free electrons' plasma energy is 3.32 eV (3.8 at 12° from a, 3.6 along b and 2.4 at 38° from c). The plasmon is given for light polarised in the direction in which the crystal conducts best. That polarisation's ε₁ first rises through zero at 0.77 eV, but with an ε₂ of 31 that is too damped to count as a plasmon. The lowest zero that is sharp, or has little loss, is the plasmon at 19.52 eV.", "For light polarised in the direction in which the crystal conducts best, the ε₂ of the transitions between bands is already over 1 at 0.3 eV, the lowest energy that is looked at, so no onset is given. A clear window, in which it stays under 1 just above the plasmon, is looked for only where the plasmon lies under 5 eV.", "The absorption of a small sphere of it in water has no strong, clear peak between 0.5 and 5 eV, but rises to 42 μm² per μm³ by 5 eV. The sphere's plasmon needs ε₁ near −3.5 and a small ε₂.", "From 5.17 eV to 6.29 eV, ε₁ is negative for one polarisation and positive for another, and that is the widest of several such stretches. But to count as hyperbolic it has to be larger in size than ε₂ in both, and no such range is 0.05 eV wide. Within that stretch it comes nearest at 5.40 eV, where ε is −1.2 + 12i at 46° from c and 1.0 + 11i along b.", "The remaining notes are on the crystal's structure and ground state.", "Another structure of this formula, one from Alexandria in space group P4/mbm, lies 5 meV per atom below the crystal."]}, "run_times": {"this_property": ["r²SCAN single point with independent-particle optics (10 atoms, 450 k-points, 181 bands, k·p interpolation between the k-points): 89 s on 16 vCPUs (Intel Xeon)."]}}